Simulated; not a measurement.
{"formula": "La2In3Ga", "space_group": "Pmm2", "property": "plasma frequency and Fermi velocity", "method": {"name": "r²SCAN", "program": "The DFT code and BoltzTraP2 26.3.1", "known_error": "In our tests on 28 metals, its plasma frequencies missed the measured ones by 13% in the median and were mostly too high, most of all in the magnets Fe and FeSn, at 1.7 and 2.6 times the measured."}, "notes": ["BoltzTraP2 interpolated the bands from 216 irreducible k-points. The sums over the Fermi surface are at 300 K, without spin–orbit coupling. The plasma frequency is Drude's, unscreened. All electrons are taken to have one mean free path λ, which isn't calculated. Correlations that make electrons heavier are left out."], "caution": "The crystal's structure or ground state is in some doubt; see the notes after the results.", "values": {"plasma_frequency_eV": 3.44, "rms_fermi_velocity_1e5_m_per_s": 5.28, "resistivity_times_mean_free_path_1e-16_ohm_m2": 22.9, "lowest_plasma_frequency_eV": 2.88, "highest_plasma_frequency_eV": 3.9, "resistivity_times_mean_free_path_along_best_axis_1e-16_ohm_m2": 18.1, "resistivity_times_mean_free_path_along_worst_axis_1e-16_ohm_m2": 29.3}, "structure": {"cell": {"a": 4.524, "b": 4.65, "c": 8.065}, "sites": [["La", "1a", 0, 0, 0], ["La", "1b", 0, 0.5, 0.4821], ["In", "1c", 0.5, 0, 0.3166], ["In", "1c", 0.5, 0, 0.6584], ["In", "1d", 0.5, 0.5, 0.8368], ["Ga", "1d", 0.5, 0.5, 0.1607]], "relaxed_in": "r²SCAN", "starting_structure": "a calculated one from the Alexandria database"}, "ground_state": {"method": "r²SCAN", "program": "dft", "energy_above_hull_meV_per_atom": 39, "magnetic_order": "none"}, "notes_on_the_results": {"notes": ["The plasma frequency is 3.90 eV along b, 3.46 along c and 2.88 along a, with a root mean square of 3.44. On their own k-mesh, these sums have 0.46 states per eV and atom at the Fermi level.", "The resistivity times λ is 18.1 × 10⁻¹⁶ Ω m² along b, 24.0 along c and 29.3 along a, with a harmonic mean of 22.9.", "The remaining notes are on the crystal's structure and ground state.", "The crystal's relaxation moved far from the starting structure."]}, "run_times": {"this_property": ["r²SCAN single point with band energies (6 atoms, 280 k-points, bands at 80 k-points): 26 s on 4 vCPUs (AMD EPYC).", "r²SCAN single point with band energies, 2 runs (6 atoms, 280 k-points): 12 s (bands at 216 k-points) and 14 s (bands at 320 k-points) on 16 vCPUs.", "BoltzTraP2, band interpolation and Boltzmann transport, 2 runs (6 atoms, 5 bands): 5 s (80 irreducible k-points) and 5 s (216 irreducible k-points) on 4 vCPUs (AMD EPYC).", "Together these used 9.3 vCPU-minutes."]}}